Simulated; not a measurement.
{"formula": "Zn2CoAsO6", "space_group": "C2/c", "property": "band gap", "method": {"name": "HSE06, without phonons or spin–orbit coupling, but for the values that name the coupling", "program": "dft", "known_error": "In our tests on eight compounds of Cr, Fe, Co or Ni without moments, HSE06's gap was always wider than the measured one, by 0.5 to 2.3 eV, about as much as it lay above plain r²SCAN's."}, "notes": ["If this gap lies between the filled and the empty d levels of Co, HSE06 may overstate it, since in pyrite it sets such levels over 1 eV farther apart than GW does (Zhang and Jiang, 2021, Front. Chem. 9, 747972).", "HSE06's band edges were sought on its k-mesh, at points where the ground state's bands lie at or near their edges, and where its own levels pointed to a narrower gap. So a place that symmetry doesn't fix is usually taken from those bands, and is only rough.", "Coordinates of k are in the reciprocal axes of the conventional cell."], "structure": {"cell": {"a": 9.526, "b": 8.59, "c": 4.976, "beta": 97.61}, "sites": [["Zn", "8f", 0.1888, 0.0987, 0.2959], ["Co", "4e", 0, 0.4172, 0.25], ["As", "4e", 0, 0.7621, 0.25], ["O", "8f", 0.102, 0.2665, 0.0816], ["O", "8f", 0.1023, 0.4142, 0.6105], ["O", "8f", 0.1247, 0.1049, 0.6501]], "relaxed_in": "r²SCAN+U (U = 2.3 eV on Co)", "starting_structure": "a calculated one from the Alexandria database"}, "values": {"band_gap_eV": 4.24, "gap_type": "indirect", "valence_top_at": "near k = (0.58, 0, 0.39)", "conduction_bottom_at": "Γ", "least_direct_gap_eV": 4.36, "least_direct_gap_at": "Γ", "band_gap_with_spin_orbit_eV": 4.24}, "ground_state": {"method": "r²SCAN+U", "program": "dft", "energy_above_hull_meV_per_atom": 25, "band_gap_eV": 2.96, "magnetic_order": "none"}, "notes_on_the_results": {"notes": ["Spin–orbit coupling doesn't change the gap in r²SCAN on this structure, and so is taken not to change HSE06's."]}, "run_times": {"this_property": ["HSE06 single point with band energies (20 atoms, 54 k-points, bands at 7 k-points): 63 s on 16 vCPUs (Intel Xeon).", "r²SCAN single point (20 atoms, 48 k-points): 20 s on 4 vCPUs (Intel Xeon).", "r²SCAN single point (20 atoms, 196 k-points): 15 s on 16 vCPUs (Intel Xeon).", "r²SCAN single point with band energies, 2 runs (20 atoms, 48 k-points): 5 s (bands at 56 k-points) and 20 s (bands at 123 k-points) on 16 vCPUs.", "r²SCAN+SOC single point with band energies (20 atoms, 48 k-points, with a search for the band edges over many further k-points): 10 s on 16 vCPUs (AMD EPYC).", "Together these used 31 vCPU-minutes.", "Of these, the runs added for a hybrid functional (methods run: HSE06) used 17 vCPU-minutes.", "Of these, the runs added for a study of the band edges with spin–orbit coupling (methods run: r²SCAN, r²SCAN+SOC) used 15 vCPU-minutes.", "A calculation may also rest on runs that weren't added for it."]}}